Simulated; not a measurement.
{"formula": "SrAl2TiO6", "space_group": "C2/c", "property": "band gap", "method": {"name": "HSE06, without phonons or spin–orbit coupling, but for the values that name the coupling", "program": "dft"}, "notes": ["HSE06's band edges were sought on its k-mesh, at points where the ground state's bands lie at or near their edges, and where its own levels pointed to a narrower gap. So a place that symmetry doesn't fix is usually taken from those bands, and is only rough.", "Coordinates of k are in the reciprocal axes of the conventional cell."], "structure": {"cell": {"a": 8.649, "b": 11.055, "c": 6.124, "beta": 115.66}, "sites": [["Sr", "4e", 0, 0.1077, 0.25], ["Al", "8f", 0.1263, 0.4278, 0.1646], ["Ti", "4e", 0, 0.7998, 0.25], ["O", "8f", 0.0904, 0.275, 0.0427], ["O", "8f", 0.1203, 0.4545, 0.4559], ["O", "8f", 0.1374, 0.089, 0.7014]], "relaxed_in": "r²SCAN", "starting_structure": "a calculated one from the Alexandria database"}, "values": {"band_gap_eV": 5.8, "gap_type": "indirect", "valence_top_at": "near k = (0.62, 0, −0.39)", "conduction_bottom_at": "zone-boundary point k = (0, 1, 0)", "least_direct_gap_eV": 5.88, "least_direct_gap_at": "near k = (0.56, 0, −0.4)", "band_gap_with_spin_orbit_eV": 5.8}, "ground_state": {"method": "r²SCAN", "program": "dft", "energy_above_hull_meV_per_atom": 105, "band_gap_eV": 4.48, "magnetic_order": "none"}, "notes_on_the_results": {"notes": ["Spin–orbit coupling doesn't change the gap in r²SCAN on this structure, and so is taken not to change HSE06's."], "on_the_method": {"known_error": "In our tests on 35 oxides of early transition metals to which it gave over 4 eV, HSE06's gap was always wider than the measured one, mostly an edge of absorption, by 1.0 eV on average."}}, "run_times": {"this_property": ["HSE06 single point with band energies (20 atoms, 3×3×3 k-mesh, bands at 9 k-points): 36 s on 16 vCPUs (AMD EPYC).", "r²SCAN+SOC single point with band energies (20 atoms, 36 k-points, with a search for the band edges over many further k-points): 13 s on 16 vCPUs (AMD EPYC).", "Together these used 13 vCPU-minutes.", "Of these, the runs added for a study of the band edges with spin–orbit coupling (methods run: r²SCAN+SOC) used 3.5 vCPU-minutes.", "A calculation may also rest on runs that weren't added for it."]}}